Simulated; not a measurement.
{"formula": "Y2Ta2C3", "space_group": "C2/m", "property": "relaxed structure and formation energy", "method": {"name": "r²SCAN", "program": "dft", "known_error": "On alloys and other crystals with few anions or none in our tests, it missed measured formation enthalpies by 0.05 eV per atom and volumes by 1.5% on average. Its competing phases and elements may have used one too. Put on one zero, their energies agreed within 0.13 meV per atom in nine of ten, but about one magnetic run in fifty ended in another state."}, "notes": ["A learned potential took the relaxation's first steps, and DFT finished it. No distortion of lower symmetry was looked for, except any that an order of spins or orbitals brings, so the crystal may be unstable against one.", "The values with spin–orbit coupling rest on a further run, with no atom moved. All the others leave it out.", "The hull is built from a list of measured and predicted phases of these elements, in the same method. Most of those were relaxed by a learned potential and then loosely by DFT, which in a few left the potential's cell as it was.", "In our tests the cohesive energies of 22 transition metals missed by 0.4 eV per atom on average, and a compound carries its elements' errors in proportion.", "The states at the Fermi level are averaged over about 0.1 eV.", "A label such as C1 counts that element's sites, in the structure's order.", "The formation energy is relative to hcp Y (ferromagnetic in r²SCAN, unlike the real metal; the moments lower that metal by about 40 meV per Y atom), bcc Ta and graphite.", "Our list of phases has no other structure of this formula, so none was compared."], "values": {"formation_energy_eV_per_atom": -0.614, "energy_above_hull_meV_per_atom": 1, "cohesive_energy_eV_per_atom": 7.33, "band_gap_eV": 0.0, "states_at_fermi_level_per_eV_per_atom": 0.43, "unenhanced_sommerfeld_coefficient_mJ_per_K2_per_mol_of_atoms": 1.01, "density_g_per_cm3": 8.78, "volume_Å3_per_atom": 15.55, "magnetic_order": "none", "formation_energy_with_spin_orbit_eV_per_atom": -0.614, "band_gap_with_spin_orbit_eV": 0.0, "states_at_fermi_level_with_spin_orbit_per_eV_per_atom": 0.43, "dimensions_of_bonding": 3, "is_polar": false, "nearest_neighbours_Å": {"Ta–C": 2.14, "Y–C": 2.51}, "neighbours": {"Y": "5 C (3 at 2.51 and 2 at 2.60 Å), 7 Ta at 3.26 to 3.50 Å and 5 Y (2 at 3.39, 2 at 3.63 and 1 at 3.69 Å)", "Ta": "4 C (2 at 2.14, 1 at 2.15 and 1 at 2.23 Å), 4 Ta (2 at 3.05 and 2 at 3.39 Å) and 7 Y at 3.26 to 3.50 Å", "C1": "2 Ta at 2.15 Å (180° apart) and 4 Y at 2.51 Å", "C2": "3 Ta (2 at 2.14 and 1 at 2.23 Å) and 3 Y (1 at 2.51 and 2 at 2.60 Å)"}, "lowest_mixture_of_other_formulas": [{"formula": "Y2TaC2", "space_group": "C2/c", "share_of_atoms": 0.571, "formation_energy_eV_per_atom": -0.568, "structure_is_by_analogy": true}, {"formula": "YTa4C4", "space_group": "I4/m", "share_of_atoms": 0.257, "formation_energy_eV_per_atom": -0.682, "structure_is_by_analogy": true}, {"formula": "YTa2C3", "space_group": "P-3m1", "share_of_atoms": 0.171, "formation_energy_eV_per_atom": -0.668, "structure_is_from": "our own calculations"}], "energy_above_that_mixture_meV_per_atom": 1}, "structure": {"cell": {"a": 11.727, "b": 3.388, "c": 5.784, "beta": 108.68}, "sites": [["Y", "4i", 0.3892, 0, 0.1662], ["Ta", "4i", 0.1482, 0, 0.334], ["C", "2a", 0, 0, 0], ["C", "4i", 0.2546, 0, 0.7291]], "relaxed_in": "r²SCAN", "before_relaxation": {"source": "a calculated one from the Alexandria database", "space_group": "C2/m", "cell": {"a": 11.752, "b": 3.398, "c": 5.803, "beta": 108.61}, "sites": [["Y", "4i", 0.3888, 0, 0.1648], ["Ta", "4i", 0.1483, 0, 0.3343], ["C", "2a", 0, 0, 0], ["C", "4i", 0.2537, 0, 0.7294]]}}, "notes_on_the_results": {"notes": ["Through its 5 C, Y shares edges with 5 Y and 3 Ta, and corners with 2 Y (Y–C–Y 180°) and 7 Ta. Through its 4 C, Ta shares edges with 3 Y and 2 Ta, and corners with 7 Y and 3 Ta (Ta–C–Ta 105 to 180°).", "The relaxed crystal is itself among the listed phases, one from Alexandria.", "No lower state came from starting with parallel or opposed spins."]}, "run_times": {"relaxation_and_ground_state": ["The learned potential PET-MAD, first guess at the structure, which DFT may not use (7 atoms): 13 s on 4 vCPUs (AMD EPYC).", "r²SCAN single point, 8 runs (7 atoms): from 7 s (324 k-points, light settings) to 21 s (324 k-points, spin-polarised, light settings) on 4 vCPUs (AMD EPYC), summing to 93 s.", "r²SCAN single point, 5 runs: from 9 s (7 atoms, 972 k-points) to 13 s (14 atoms, 180 k-points, spin-polarised, light settings) on 16 vCPUs (AMD EPYC), summing to 58 s.", "r²SCAN relaxation (7 atoms, 392 k-points, 6 steps): 10 s on 16 vCPUs (AMD EPYC).", "r²SCAN single point with band energies (7 atoms, 432 k-points, bands at 516 k-points): 11 s on 16 vCPUs (AMD EPYC).", "r²SCAN single point with density of states (7 atoms, 225 k-points, 1,800-point k-mesh for the density of states): 7 s on 16 vCPUs (AMD EPYC).", "r²SCAN+SOC single point with density of states (7 atoms, 225 k-points, 1,800-point k-mesh for the density of states): 28 s on 16 vCPUs (AMD EPYC).", "Together these used 37 vCPU-minutes."]}}